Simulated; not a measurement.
{"formula": "HfPdGe", "space_group": "P2_1/m", "property": "surface energy and work function", "of": {"face": "(0 0 1)", "termination": "HfPdGe, with Pd at 1.39 Å beneath it as cut"}, "method": {"name": "r²SCAN on a slab", "program": "dft", "known_error": "In our r²SCAN tests, work functions were 0.2 eV too low on average and up to 0.7 (37 faces of 16 crystals), and five elements' mean surface energies within 21% of measurement; compounds' are untested."}, "notes": ["The surface stress is rough: in our test on one face of a metal, it went from 0.8 to 1.9 N/m with the mesh and the thickness.", "The slab is bare and stoichiometric. A learned potential (PET-OMat) chose its cut and starting positions, from which r²SCAN relaxed it. A reconstruction may have been missed, and no other thickness was tried.", "The values leave out spin–orbit coupling."], "values": {"surface_energy_J_per_m2": 1.95, "work_function_eV": 4.26, "tensile_surface_stress_averaged_over_directions_N_per_m": 3.3, "outer_atoms_move_out_from_slab_middle_A": {"Pd": -0.03, "Ge": 0.21, "Hf": -0.2}}, "structure": {"cell": {"a": 6.674, "b": 3.942, "c": 11.473, "beta": 90.07}, "sites": [["Hf", "2e", 0.0304, 0.25, 0.2078], ["Hf", "2e", 0.533, 0.25, 0.122], ["Hf", "2e", 0.6619, 0.25, 0.4209], ["Pd", "2e", 0.0029, 0.25, 0.5911], ["Pd", "2e", 0.142, 0.25, 0.9587], ["Pd", "2e", 0.6275, 0.25, 0.7058], ["Ge", "2e", 0.2511, 0.25, 0.4158], ["Ge", "2e", 0.2615, 0.25, 0.75], ["Ge", "2e", 0.7493, 0.25, 0.9156]], "relaxed_in": "r²SCAN", "starting_structure": "a calculated one from the Materials Project", "slab": {"atoms": 18, "thickness_A": 11.5, "surface_cell": {"a": 3.94, "b": 6.67, "gamma": 90.0}}}, "ground_state": {"method": "r²SCAN", "program": "dft", "energy_above_hull_meV_per_atom": 0, "magnetic_order": "none"}, "notes_on_the_results": {"notes": ["The cut breaks 15.2 Hf–Ge (2.78 Å), 15.2 Hf–Pd (3.00 to 3.28 Å), 7.6 Hf–Hf (3.44 Å), 7.6 Pd–Ge (2.61 Å) and 7.6 Pd–Pd (2.87 Å) bonds per nm², for the two new faces together.", "Another cut of this face gives 1.89 J/m²."]}, "run_times": {"this_property": ["The learned potential PET-OMat, first guess at the structure, which DFT may not use (18 atoms): 15 s on 4 vCPUs (AMD EPYC).", "The learned potential PET-OMat, screening and relaxations of candidate slabs, 3 runs (at most 112 atoms): from 35 s (1 face) to 3.9 min (15 faces) on 16 vCPUs (Intel Xeon), summing to 5.9 min.", "r²SCAN relaxation in a fixed cell, 4 runs (cell with vacuum): from 36 s (18 atoms, 60 k-points, 5 steps) to 4.4 min (90 atoms, 15 k-points, 5 steps) on 16 vCPUs, summing to 7.3 min.", "r²SCAN single point, 7 runs: from 33 s (18 atoms, 126 k-points, cell with vacuum) to 5.9 min (90 atoms, 28 k-points, cell with vacuum) on 16 vCPUs, summing to 13 min.", "Together these used 7.1 vCPU-hours.", "These runs were for 4 cuts of its faces together."]}}